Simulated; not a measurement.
{"title": "On α-AlF₃(01-12) with one added AlF₃ unit, one Al atom takes 1 CH₃COO in exchange for the surface's halide", "sort": "ligand exchange", "process": "A model of a step in thermal atomic layer etching. Materials and reagents are varied systematically, so this pair needn't be a known or workable etch.", "surface": "α-AlF₃(01-12) with one added AlF₃ unit. The reacting atom is the added Al. It starts with 5 F as neighbours, of which 1 F is terminal.", "notation": "Each energy is that of its equation's right side less the left, so it's negative where energy is released. What isn't in square brackets is a gas.", "series": [{"series": "On fluorides and fluorinated surfaces, a metal atom takes 1 CH₃COO in exchange for the surface's halide", "what_changes": "the surface", "here": "α-AlF₃(01-12) with one added AlF₃ unit"}, {"series": "On surfaces of AlF₃, a metal atom takes 1 CH₃COO in exchange for the surface's halide", "what_changes": "the face or the site", "here": "α-AlF₃(01-12) with one added AlF₃ unit"}, {"series": "On α-AlF₃(01-12) with one added AlF₃ unit, one Al atom takes 1 of an anionic ligand in exchange for the surface's halide", "what_changes": "the ligand", "here": "CH₃COO"}, {"series": "On α-AlF₃(01-12) with one added AlF₃ unit, one Al atom takes one CH₃COO after another", "what_changes": "their number", "here": 1}], "method": {"slab": "The slab was cut from the crystal, at r²SCAN+rVV10's lattice, as a stoichiometric and nonpolar one whose ending the learned potential PET-MAD chose. Both its sides were relaxed in r²SCAN+rVV10 before its lowest atoms were held. One formula unit was then put on top, in the lowest place that the potential found, as a model of a rough surface. For this record DFT relaxed all but the 56 held atoms of the slab's 196 (Al₄₉F₁₄₇), in a periodic cell of 13.87 by 13.87 Å at 88° (1.92 nm²) that is 32.5 Å high.", "dft": "Plane-wave PAW DFT in our DFT code, with a cutoff of 570 eV (around which the plane waves fade out), the Γ point alone, Gaussian smearing of 0.02 eV and a dipole correction. Each gas is one molecule in a box, at the same cutoff. Structures were converged on r²SCAN+rVV10's own forces, to 0.03 eV/Å unless a doubt says otherwise, by our optimiser, in which a learned potential only chooses the next point. Each energy is then a single point with a search for lower electronic states, magnetic ones included. The values in HSE06-D3(BJ), rev-vdW-DF2, RPBE and ωB97M-V are such single points on r²SCAN+rVV10's structures, and not those methods' own minima or saddles. RPBE has no dispersion term, so can put a state that dispersion binds, as it does a large adsorbed molecule, far too high.", "search": "Each changed surface was searched with the potential PET-MAD-S 1.6, learned from r²SCAN without spin, with D3(BJ) added, in 144 to 480 relaxations from random starts, short hot dynamics, ligands placed anew and hops of anions. Only forms in which every ligand is whole and bonded to the reacting atom, and no other metal atom has moved by over 1.6 Å, were counted. Those counts include a deeper search, from new starts and with more moves of anions, for the surface without its Al atom and 3 F. The vacancy was also searched without the limit on moves, which gained 0.1 eV at most. More starts were then made from these states' forms and their relatives' (with other ligands, or more or fewer, on this slab or a like one), and most were first relaxed and ranked with a second learned potential. Such a start led DFT to the given form of [the surface with 1 CH₃COO on its Al atom and 1 F fewer]. This record's counts and times leave out that ranking, and the starts that weren't kept. Molecules' shapes and spins were searched with the learned potential OrbMol-v2. DFT relaxed the lowest one or few of each, and its own lowest is given. A lower form may exist.", "crystal": "The bulk crystal is AlF₃ in the space group R-3c, relaxed in r²SCAN+rVV10, with a 5×5×5 mesh of k-points."}, "known_errors": ["This sort missed our check against the temperatures at which chlorosilanes and TiCl₄ begin to etch fluoride powders, which tests only an order. Over 17 cases, the energy of an atom's whole removal from one flat face in r²SCAN+rVV10 put 28 of 38 like pairs (74%) in the measured order, where the mark was 75% and chance gives 50%. Those cases rest on seven slabs, and no other ligand or sort of surface was tested.", "A search with twice the effort and another seed led DFT to a form of one of the changed surfaces over 0.1 eV lower in 11 of 46 repeated cases (by up to 1.33 eV). Those repeats were made without any deeper search. On halides, slabs with 1.5 to 2.1 times the atoms changed 12 cases' energies by 0.076 eV on average (2.1% of their mean size), and by at most 0.22. VASP, on the same structures and where it found the same total moments, changed 26 cases' energies by 0.035 eV on average (1.3% of their mean size), and by at most 0.18. A finer k-mesh changed 24 cases' energies by 0.007 eV on average (0.2% of their mean size), and by at most 0.08.", "With two or more ligands on the atom, one search alone can miss a far lower form. ", "Molecules and crystals passed our check of the changes between like cases, against measured or tabulated enthalpies, which include the vibrations that these energies lack. r²SCAN+rVV10's mean errors, with their shares of the enthalpies' mean size, were 0.17 eV (5%) for 19 sublimations of halides, 0.10 eV (9%) for 13 gaseous dimers and adducts, 0.31 eV (33%) for 9 gas reactions that each exchange two to four F for Cl (half of it from InF₃ alone) and 0.33 eV (35%) for 4 reactions that form gaseous acetylacetonates. In the first two groups its values mostly lie above the enthalpies. On r²SCAN+rVV10's structures the four shares were 4, 8, 50 and 52% in HSE06-D3(BJ); 11, 10, 39 and 46% in rev-vdW-DF2; 43, 42, 41 and 53% in RPBE; 4, 5, 35 and 24% in ωB97M-V.", "Energies are electronic ones, extrapolated to no smearing, with no zero-point, thermal or entropy terms and no spin–orbit coupling. They hold for this slab and coverage, and the slab's size wasn't varied for this case.", "These are differences between minima. No barrier was calculated, nor any decomposition of the ligands, and each gas is the one written molecule, though some would condense or form larger ones."], "values": [{"quantity": "energy to take up the last ligand from its acid", "definition": "[the starting surface] + CH₃COOH → [the surface with 1 CH₃COO on its Al atom and 1 F fewer] + HF", "eV": {"r²SCAN+rVV10": -0.78, "HSE06-D3(BJ)": -0.8, "rev-vdW-DF2": -0.78, "RPBE": -0.4, "ωB97M-V": -0.84}, "agreement": "The 4 methods with dispersion agree on the sign, and span 0.06 eV, or 8% of r²SCAN+rVV10's value. RPBE, without dispersion, has the same sign as r²SCAN+rVV10."}, {"quantity": "energy for the atom to leave with its ligands", "definition": "[the surface with 1 CH₃COO on its Al atom and 1 F fewer] → [the surface without its Al atom and 3 F] + AlF₂(CH₃COO)", "eV": {"r²SCAN+rVV10": 3.79, "HSE06-D3(BJ)": 3.49, "rev-vdW-DF2": 3.22, "RPBE": 1.9, "ωB97M-V": 3.68}, "agreement": "The 4 methods with dispersion agree on the sign, and span 0.57 eV, or 15% of r²SCAN+rVV10's value. RPBE, without dispersion, has the same sign as r²SCAN+rVV10."}, {"quantity": "energy for the atom to leave as its plain halide", "definition": "[the starting surface] → [the surface without its Al atom and 3 F] + AlF₃", "eV": {"r²SCAN+rVV10": 3.51, "HSE06-D3(BJ)": 3.19, "rev-vdW-DF2": 2.85, "RPBE": 1.82, "ωB97M-V": 3.32}, "agreement": "The 4 methods with dispersion agree on the sign, and span 0.66 eV, or 19% of r²SCAN+rVV10's value. RPBE, without dispersion, has the same sign as r²SCAN+rVV10."}, {"quantity": "energy of the whole removal from this site", "definition": "[the starting surface] + CH₃COOH → [the surface without its Al atom and 3 F] + AlF₂(CH₃COO) + HF", "eV": {"r²SCAN+rVV10": 3.01, "HSE06-D3(BJ)": 2.69, "rev-vdW-DF2": 2.44, "RPBE": 1.51, "ωB97M-V": 2.84}, "agreement": "The 4 methods with dispersion agree on the sign, and span 0.57 eV, or 19% of r²SCAN+rVV10's value. RPBE, without dispersion, has the same sign as r²SCAN+rVV10."}, {"quantity": "energy of the whole removal from the bulk crystal", "definition": "[one Al atom's share of the bulk crystal] + CH₃COOH → AlF₂(CH₃COO) + HF", "eV": {"r²SCAN+rVV10": 2.93, "HSE06-D3(BJ)": 2.64, "rev-vdW-DF2": 2.42, "RPBE": 1.5, "ωB97M-V": 2.77}, "agreement": "The 4 methods with dispersion agree on the sign, and span 0.51 eV, or 17% of r²SCAN+rVV10's value. RPBE, without dispersion, has the same sign as r²SCAN+rVV10."}], "notes": ["In the search for the surface with 1 CH₃COO on its Al atom and 1 F fewer, the learned potential met a form 0.36 eV below the given one, in which a ligand was no longer bonded to the reacting atom, and which DFT didn't calculate. That form was passed over, so the state may be metastable.", "With 1 CH₃COO, the Al atom has moved 4.6 Å from its site."], "states": {"about": "All of these are r²SCAN+rVV10's, unless a key names another method. An atom's number is its place in the cell, and a bonded neighbour is any atom within about 1.3 times the sum of the covalent radii. A slab's gap and edges are those of the whole thin slab at its k-points, surface states and underside included, so they aren't the material's own. Where a molecule has no bound empty level, its LUMO is a state of its box. The dipole is the whole cell's, and is positive where its positive end is on top. Numbers differ from state to state. Positions are those of the reacting atom, its ligands and their bonded neighbours, or of the atoms around a vacancy, with the vacuum along +z.", "each": [{"state": "the starting surface", "formula": "Al₄₉F₁₄₇", "bonded_neighbours_Å": {"Al193": "F195 1.63, F181 1.83, F196 1.84, F194 1.84, F183 1.85"}, "bonds_that_tie_it_to_the_surface_Å": {"Al193": [1.83, 1.84, 1.84, 1.85]}, "bader_charges_e": {"Al193": 2.64}, "gap_eV": {"r²SCAN+rVV10": 6.67, "HSE06-D3(BJ)": 8.11}, "band_edges_from_the_vacuum_eV": {"r²SCAN+rVV10": {"highest_filled": -9.94, "lowest_empty": -3.27}, "HSE06-D3(BJ)": {"highest_filled": -11.13, "lowest_empty": -3.02}}, "dipole_e_Å": 0.18, "positions_Å": "F181 3.50 0.83 16.38; F183 1.04 3.36 16.57; Al193 2.30 2.06 16.99; F194 1.07 0.82 16.41; F195 2.34 2.02 18.61; F196 3.59 3.25 16.41"}, {"state": "the surface with 1 CH₃COO on its Al atom and 1 F fewer", "formula": "Al₄₉C₂H₃O₂F₁₄₆", "other_starts_relaxed_by_dft_lie_higher_by_eV": [0.32, 0.33, 0.39, 0.41], "bonded_neighbours_Å": {"Al193": "F195 1.63, F194 1.73, F178 1.76, O199 1.72"}, "bonds_that_tie_it_to_the_surface_Å": {"Al193": [1.73, 1.76]}, "ligands'_bonds_to_metal_atoms_Å": ["CH₃COO: O196–Al47 1.83, O199–Al193 1.72"], "rise_from_its_starting_place_Å": 0.49, "bader_charges_e": {"Al193": 2.63, "O196": -1.34, "O199": -1.43, "sum over the ligands": -0.83}, "gap_eV": {"r²SCAN+rVV10": 6.5, "HSE06-D3(BJ)": 7.94}, "band_edges_from_the_vacuum_eV": {"r²SCAN+rVV10": {"highest_filled": -9.24, "lowest_empty": -2.74}, "HSE06-D3(BJ)": {"highest_filled": -10.26, "lowest_empty": -2.32}}, "dipole_e_Å": 0.94, "positions_Å": "Al47 0.45 0.37 14.69; F178 -3.13 0.85 16.52; Al193 -2.23 2.02 17.48; F194 -2.43 3.38 16.42; F195 -2.98 2.27 18.90; O196 0.83 0.15 16.47; C197 0.41 0.64 17.53; C198 1.15 0.36 18.79; O199 -0.65 1.37 17.58; H200 1.07 -0.71 18.99; H201 2.20 0.57 18.61; H202 0.76 0.93 19.62"}, {"state": "CH₃COOH", "formula": "C₂H₄O₂", "bonded_neighbours_Å": {"H1": "O2 0.97"}, "bader_charges_e": {"H1": 0.59, "O5": -1.23}}, {"state": "HF", "formula": "HF", "bonded_neighbours_Å": {"H1": "F2 0.92"}, "bader_charges_e": {"H1": 0.72, "F2": -0.72}}, {"state": "the surface without its Al atom and 3 F", "formula": "Al₄₈F₁₄₄", "bonded_neighbours_Å": {"F180": "Al35 1.66", "F192": "Al45 1.66", "Al45": "F192 1.66, F173 1.84, F169 1.84, F182 1.85, F174 1.86, F168 1.90", "Al34": "F150 1.73, F173 1.76, F149 1.76, F148 1.76, F152 1.76", "Al47": "F146 1.73, F65 1.75, F169 1.76, F145 1.76, F175 1.76", "F182": "Al16 1.76, Al45 1.85", "Al16": "F101 1.73, F102 1.75, F100 1.76, F182 1.76, F103 1.76"}, "gap_eV": {"r²SCAN+rVV10": 6.76, "HSE06-D3(BJ)": 8.2}, "dipole_e_Å": 0.0, "positions_Å": "Al16 -2.95 3.88 14.53; Al34 3.98 3.88 14.53; Al45 0.55 3.86 14.92; Al47 0.38 0.41 14.53; F180 3.59 0.81 16.50; F182 -1.21 4.09 14.41; F192 0.24 4.27 16.49"}, {"state": "AlF₂(CH₃COO)", "formula": "AlC₂H₃O₂F₂", "bonded_neighbours_Å": {"Al1": "F2 1.64, F3 1.64, O4 1.86, O7 1.87, C5 2.20"}, "bader_charges_e": {"Al1": 2.59, "F2": -0.88, "F3": -0.88, "O4": -1.33, "O7": -1.33}, "homo_lumo_gap_eV": {"r²SCAN+rVV10": 6.62, "HSE06-D3(BJ)": 8.04}, "positions_Å": "Al1 8.74 10.19 7.99; F2 8.94 10.97 9.42; F3 9.06 10.97 6.59; O4 7.25 9.08 7.93; C5 8.07 8.10 7.96; C6 7.60 6.69 7.90; O7 9.31 8.41 8.01; H8 8.39 6.02 8.24; H9 7.35 6.46 6.86; H10 6.70 6.58 8.49"}, {"state": "AlF₃", "formula": "AlF₃", "bonded_neighbours_Å": {"Al1": "F4 1.63, F3 1.63, F2 1.63"}, "bader_charges_e": {"Al1": 2.6, "F4": -0.87}}]}, "run_times": ["r²SCAN+rVV10 relaxation in our DFT code, with the learned potential PET-MAD choosing the steps, 8 runs (192 to 202 atoms): 91 to 1,479 s each on 16 vCPUs (AMD EPYC, Intel Xeon, Intel Xeon 6975P-C).", "r²SCAN+rVV10 single point in our DFT code, with a search for lower electronic states, 8 runs (192 to 202 atoms): 101 to 309 s each on 16 vCPUs (AMD EPYC, AMD EPYC 9755, Intel Xeon).", "search for low forms with the learned potential PET-MAD and D3(BJ), 5 runs (192 to 202 atoms): 3,028 to 7,269 s each on 16 vCPUs (AMD EPYC).", "search for low forms with the learned potential PET-MAD and D3(BJ) (196 atoms): 4,768 s on 32 vCPUs (AMD EPYC).", "rev-vdW-DF2 single point in our DFT code, with a search for lower electronic states, 4 runs (192 to 202 atoms): 75 to 196 s each on 16 vCPUs (AMD EPYC, AMD EPYC 9755).", "RPBE single point in our DFT code, with a search for lower electronic states, 4 runs (192 to 202 atoms): 63 to 127 s each on 16 vCPUs (AMD EPYC, AMD EPYC 9755, Intel Xeon).", "HSE06-D3(BJ) single point in our DFT code, with a search for lower electronic states (196 atoms): 17 s on one H200.", "ωB97M-V single point in our DFT code, with a search for lower electronic states (196 atoms): 52 s on one H200.", "HSE06-D3(BJ) single point in our DFT code, with a search for lower electronic states (202 atoms): 21 s on one H100.", "ωB97M-V single point in our DFT code, with a search for lower electronic states (202 atoms): 61 s on one H100.", "search for a molecule's low forms with the learned potential OrbMol-v2, 4 runs (2 to 10 atoms): 14 to 21 s each on 8 vCPUs (AMD EPYC, Intel Xeon).", "r²SCAN+rVV10 relaxation of a molecule in our DFT code, with the learned potential OrbMol-v2 choosing the steps, 4 runs (2 to 10 atoms): 12 to 55 s each on 16 vCPUs (AMD EPYC, Intel Xeon).", "r²SCAN+rVV10 single point of a molecule in our DFT code, with a search for lower electronic states, 4 runs (2 to 10 atoms): 29 to 48 s each on 8 vCPUs (AMD EPYC).", "rev-vdW-DF2 single point of a molecule in our DFT code, with a search for lower electronic states, 4 runs (2 to 10 atoms): 18 to 57 s each on 8 vCPUs (AMD EPYC).", "RPBE single point of a molecule in our DFT code, with a search for lower electronic states, 4 runs (2 to 10 atoms): 9 to 21 s each on 8 vCPUs (AMD EPYC).", "HSE06-D3(BJ) single point of a molecule in our DFT code, with a search for lower electronic states, 3 runs (2 to 8 atoms): 19 to 28 s each on 8 vCPUs (AMD EPYC).", "ωB97M-V single point of a molecule in our DFT code, with a search for lower electronic states, 3 runs (2 to 8 atoms): 63 to 117 s each on 8 vCPUs (AMD EPYC).", "HSE06-D3(BJ) single point in our DFT code, with a search for lower electronic states, 2 runs (192 atoms): 418 to 428 s each on 16 vCPUs (AMD EPYC).", "ωB97M-V single point in our DFT code, with a search for lower electronic states, 2 runs (192 atoms): 1,727 to 2,219 s each on 16 vCPUs (AMD EPYC).", "HSE06-D3(BJ) single point of a molecule in our DFT code, with a search for lower electronic states (10 atoms): 35 s on 16 vCPUs (Intel Xeon).", "ωB97M-V single point of a molecule in our DFT code, with a search for lower electronic states (10 atoms): 106 s on 16 vCPUs (AMD EPYC).", "r²SCAN+rVV10 single point of the bulk crystal in our DFT code, with a search for lower electronic states (8 atoms): 4 s on 16 vCPUs (AMD EPYC).", "rev-vdW-DF2 single point of the bulk crystal in our DFT code, with a search for lower electronic states (8 atoms): 4 s on 16 vCPUs (AMD EPYC).", "RPBE single point of the bulk crystal in our DFT code, with a search for lower electronic states (8 atoms): 3 s on 16 vCPUs (AMD EPYC).", "HSE06-D3(BJ) single point of the bulk crystal in our DFT code, with a search for lower electronic states (8 atoms): 42 s on 16 vCPUs (AMD EPYC).", "ωB97M-V single point of the bulk crystal in our DFT code, with a search for lower electronic states (8 atoms): 23 s on one H200."]}